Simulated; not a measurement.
{"formula": "Pu2O2S", "space_group": "P-3m1", "property": "magnetic ground state among collinear orders", "method": {"name": "r²SCAN", "program": "dft", "known_error": "On compounds of Ce, Yb and the actinides in our tests, it told rightly whether a magnet has a net moment or is an antiferromagnet in 29 of 41, and gave moments to 30 of 43 that have no magnetic order."}, "notes": ["The moments are spins alone, and a site's is that within a sphere whose radius is about 0.4 of its atom's shortest bond.", "The values with spin–orbit coupling rest on a further run, with no atom moved and the spins started along c. All the others leave it out.", "A partly filled 5f shell has several states in r²SCAN, and a calculation can end in one that is up to 0.1 eV per atom above the lowest, with another gap and another ranking of the magnetic orders.", "The moments on plutonium are the spins alone, without the orbital moment, which opposes the spin and is usually as large or larger. The real moments on plutonium, and their order, may be quite different, or they may vanish. With five 5f electrons plutonium's real moment is about 1 μB at most, and with six it is zero, so a larger spin here doesn't mean a larger real moment.", "The fillings of the 5f orbitals in these states weren't compared, so some of the difference between them may not be a coupling of the spins.", "r²SCAN puts the filled 5f levels of plutonium too high and the empty ones too low, so the real gap may be much wider than r²SCAN's, as it was by 1.5 to 2 eV in our tests of three dioxides.", "The ground state's two gaps alone don't show whether spin–orbit coupling has inverted the bands.", "With spin–orbit coupling a gap in r²SCAN is usually too narrow, unless the bands are inverted, so it needn't be nearer the real one than the gap without."], "caution": "Some of these results are doubtful; see the notes after them.", "structure": {"cell": {"a": 3.917, "c": 6.78}, "sites": [["Pu", "2d", "1/3", "2/3", 0.2791], ["O", "2d", "1/3", "2/3", 0.6251], ["S", "1a", 0, 0, 0]], "relaxed_in": "r²SCAN", "starting_structure": "a measured one from the Crystallography Open Database"}, "values": {"magnetic_order": "antiferromagnetic", "kind_of_order_is_decided_in_this_method": true, "net_moment_μB_per_formula_unit": 0.0, "site_moments_μB": {"Pu": [4.29, -4.29]}, "with_spin_orbit": {"sizes_of_spin_moments_μB": {"Pu": 4.13}}, "without_it_on_the_same_k_points": {"sizes_of_spin_moments_μB": {"Pu": 4.29}}, "list_of_orders": [{"order": "the ground state's order (spins opposed in half of the Pu–Pu pairs at 3.75 Å and half at 5.86 Å)", "energy_meV_per_magnetic_atom": -12.6}, {"order": "spins opposed in 1/3 of the Pu–Pu pairs at 3.75 Å and 2/3 at 5.86 Å", "energy_meV_per_magnetic_atom": -11.0}, {"order": "spins opposed in 1/3 of the Pu–Pu pairs at 3.75 Å and all at 5.86 Å", "energy_meV_per_magnetic_atom": -6.4}, {"order": "spins opposed in 1/3 of the Pu–Pu pairs at 3.75 Å and none at 5.86 Å", "energy_meV_per_magnetic_atom": -6.0}, {"order": "parallel spins", "energy_meV_per_magnetic_atom": 0}]}, "ground_state": {"method": "r²SCAN", "program": "dft", "energy_above_hull_meV_per_atom": 0}, "notes_on_the_results": {"notes": ["By their coarse meshes of k-points, the list's energies can be several meV off.", "Spins are opposed in half of the Pu–Pu pairs at 3.75 Å and in 2/3 at 3.92 Å. The pairs that S bridges at over 140° are Pu–S–Pu at 5.90 Å (180°), half opposed.", "This is the lowest state found from 11 collinear starts. The list's distances and energies, per Pu, are from rougher runs with fewer k-points, on the structure relaxed from parallel spins. With the two compared states relaxed and with the full k-points, this state lies 21 meV per Pu below parallel spins. The list leaves out further states, from −3.2 up.", "In its magnetic order, a distortion strains the crystal by up to 0.2% and shifts atoms by up to 0.05 Å, which is averaged out in the structure that is given. Before that averaging, Pu has 4 O at 2.32 to 2.40 Å."]}}